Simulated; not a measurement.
{"formula": "La4Sn2C", "space_group": "I4/mmm", "property": "Bader charges", "method": {"name": "r²SCAN, with Bader's analysis of the density", "program": "our DFT code", "known_error": "In our tests on over 100 crystals, our DFT code's and VASP's mean charges of an element differed by 0.01 e in the median, and by about 0.3 e at most, in perchlorates, where our DFT code's match a calculation with all the electrons."}, "notes": ["Sites are numbered by element in the order of the structure's list, and are given only where an element's atoms differ by 0.05 e or more.", "A Bader charge is not an oxidation state: in a salt it's usually smaller, and in an alloy it also counts how the atoms share the space.", "Our own script averages the atoms' charges, and gives any maximum of the density on a bond between two like atoms of a non-metal or metalloid to those atoms.", "Electrons between the atoms, as in an electride, count as an atom's unless the density has a maximum there.", "The values leave out spin–orbit coupling."], "values": {"mean_charges_e": {"La": 1.47, "Sn": -1.96, "C": -1.96}, "charges_of_unlike_sites_e": {"La1": 1.42, "La2": 1.52}, "mean_basin_volumes_Å3": {"La": 25.5, "Sn": 51.0, "C": 18.1}}, "structure": {"cell": {"a": 5.116, "c": 16.966}, "sites": [["La", "4c", 0, 0.5, 0], ["La", "4e", 0, 0, 0.1643], ["Sn", "4e", 0, 0, 0.361], ["C", "2a", 0, 0, 0]], "relaxed_in": "r²SCAN", "starting_structure": "a calculated one from the Alexandria database"}, "ground_state": {"method": "r²SCAN", "program": "our DFT code", "energy_above_hull_meV_per_atom": 45, "magnetic_order": "none"}, "run_times": {"this_property": ["Our DFT code, r²SCAN single point with Bader charges (7 atoms, 392 k-points): 9 s on 4 vCPUs (AMD EPYC)."]}}